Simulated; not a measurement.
{"formula": "Ce2Ta2O7Cl2", "space_group": "C2/m", "property": "electric field gradients and quadrupole couplings", "method": {"name": "r²SCAN+U (U = 1 eV on Ce)", "program": "dft", "known_error": "In our tests on 74 crystals, none a known magnet or with a U, 83 quadrupole couplings lay typically 10% from the measured ones, but small ones can be far off, and in four salts with nearly degenerate d orbitals Fe's Mössbauer splittings were mostly 1.6 to 3 times too large."}, "notes": ["The gradients are for atoms at rest. Vzz is the tensor's principal value of largest size. A coupling is the size of eQVzz/h, for the isotope's tabulated quadrupole moment Q (Stone, IAEA, INDC(NDS)-0833, 2021). A site's number counts its element's sites in the structure's order.", "Spin–orbit coupling is left out, which can move the gradients at and beside Ce and Ta. In our tests it moved some heavy elements' by next to nothing, and Bi's in Bi₂Se₃ by over half.", "The gradients are those of the magnetic state, whose order, uneven filling of the orbitals or slight distortion can give a site a gradient or an asymmetry that the structure's symmetry forbids. Where it makes a site's atoms differ, the largest is given. An NQR line leaves out the hyperfine field of that order, which would split it.", "The remaining notes are on the crystal's structure and ground state.", "In our tests on UO₂, CeO₂ and CeF₃, the gap in r²SCAN+U was about 1 to 3 eV too narrow (against the measured gaps in Chen and Kaltsoyannis, J. Phys. Chem. C 126, 11426, 2022; Lukens et al., Chemical Science, 2023; and Itoh et al., Journal of Luminescence, 2009).", "r²SCAN+U can choose the wrong magnetic order, or give one to a crystal that really has none."], "caution": "Some of these results are doubtful; see the notes after them.", "values": {"sites": {"Ce": {"Vzz_1e21_V_per_m2": null}, "Ta": {"Vzz_1e21_V_per_m2": 15.0, "asymmetry": 0.2, "isotope": "181Ta", "quadrupole_coupling_size_MHz": 1152, "highest_NQR_line_MHz": 246}, "O1": {"Vzz_1e21_V_per_m2": 2.67, "asymmetry": 0.18, "isotope": "17O", "quadrupole_coupling_size_MHz": 1.65, "highest_NQR_line_MHz": 0.493}, "O2": {"Vzz_1e21_V_per_m2": 0.79, "asymmetry": 0.34, "isotope": "17O", "quadrupole_coupling_size_MHz": 0.487, "highest_NQR_line_MHz": 0.143}, "O3": {"Vzz_1e21_V_per_m2": 2.36, "asymmetry": 0.67, "isotope": "17O", "quadrupole_coupling_size_MHz": 1.46, "highest_NQR_line_MHz": 0.408}, "O4": {"Vzz_1e21_V_per_m2": -2.87, "asymmetry": 0.8, "isotope": "17O", "quadrupole_coupling_size_MHz": 1.77, "highest_NQR_line_MHz": 0.485}, "Cl": {"Vzz_1e21_V_per_m2": 3.17, "asymmetry": 0.71, "Vzz_axis": "at 40° to its shortest bond (to Ce)", "isotope": "35Cl", "quadrupole_coupling_size_MHz": 6.27, "highest_NQR_line_MHz": 3.39}}}, "structure": {"cell": {"a": 15.508, "b": 3.947, "c": 6.921, "beta": 113.51}, "sites": [["Ce", "4i", 0.3085, 0, 0.3375], ["Ta", "4i", 0.034, 0, 0.2975], ["O", "2a", 0, 0, 0], ["O", "4i", 0.0798, 0, 0.6513], ["O", "4i", 0.1733, 0, 0.4286], ["O", "4i", 0.4561, 0, 0.6678], ["Cl", "4i", 0.3224, 0, 0.933]], "relaxed_in": "r²SCAN+U (U = 1 eV on Ce)", "starting_structure": "a calculated one, made by putting other elements into a structure from the Materials Project or the Crystallography Open Database and relaxing it with the learned potential PET-OMat"}, "ground_state": {"method": "r²SCAN+U", "program": "dft", "energy_above_hull_meV_per_atom": 0, "magnetic_order": "antiferromagnetic", "kind_of_order_is_decided_in_this_method": false}, "notes_on_the_results": {"notes": ["In 10²¹ V/m², Vzz comes out as +3.03 (asymmetry 0.35) at Ce. That isn't given as a value, since the f shell may be partly filled, and this calculation can't be relied on for which of its orbitals are filled.", "By Löwdin's projections, Cl's p orbital along the axis of Vzz holds 1.77 electrons, and the two across it 1.84 each on average. These counts move charge from anions to cations, so they compare only between sites with like neighbours, and to about 0.03 electron. In our tests an imbalance of under 0.2 electron followed the gradient poorly.", "Where the asymmetry is near 1, Vzz's sign and axis say little.", "The remaining notes are on the crystal's structure and ground state.", "The magnetic order is undecided, since the lowest states are too close to rank with confidence.", "The electrons with a U may settle in several states, and this is the lowest that a search found in this cell."]}, "run_times": {"this_property": ["r²SCAN+U single point with electric field gradients (26 atoms, 96 k-points, spin-polarised): 57 s on 16 vCPUs (Intel Xeon).", "r²SCAN+U single point (26 atoms, 96 k-points, spin-polarised): 86 s on 16 vCPUs (Intel Xeon).", "Together these used 38 vCPU-minutes."]}}